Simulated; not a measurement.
{"reaction": "[Ni(H₂O)₆]²⁺ + NH₃ ⇌ [Ni(NH₃)(H₂O)₅]²⁺ + H₂O", "what": "Binding of NH₃, to give Ni(II) with 1 × ammonia, at a net charge of +2", "ligand": {"name": "ammonia", "as_a_neutral_molecule": "NH₃", "SMILES_without_its_movable_protons,_and_with_its_donors_numbered": "[NH3:1]"}, "about": "An equilibrium in water at 25 °C and infinite dilution, of the sort that decides what wet etches, cleans and polishes dissolve and keep in solution. A complex here has one central atom, and is given in its lowest form found, with whatever number of bound waters that has. Ions and ligands are crossed to fill series, so many of these species would really precipitate, polymerise or react further, or form too slowly to be seen, and none of that is considered.", "series": ["Binding of NH₃, to give M(II) with 1 × ammonia, at a net charge of +2", "Binding of L, with a charge of 0, to give Ni(II) with 1 × L, at a net charge of +2", "Binding of NH₃, to give Ni(II) with n × ammonia, at a net charge of +2"], "method": {"solvent": "There are two models of the water, both inside a continuum. The fuller one gives each solute 12 explicit outer waters, beyond any that are bound to its centre. The other has no outer waters. The continuum has no hydrogen bonds, and hydrates small or highly charged ions too weakly, so without outer waters a reaction that neutralises charge is often too favourable by many powers of ten.", "structures": "The learned potential OrbMol-v2, with a cheap continuum and corrections from DFT, searched the number of bound waters, the donors, the protons' places, the shape and the conformation. The lowest forms were then relaxed in B3LYP-D4 by PySCF, in C-PCM water with SMD's radii, with def2-SVP on H to F, def2-TZVP on heavier atoms (less the main groups' f functions), and diffuse functions on N, chalcogens and halogens. They were ranked by their free energy in ωB97M-V, the main method, less 8 kJ/mol for each bound water, which is our estimate of its gain from outer waters. The lowest was given outer waters, as were any close second and any likely form with one or two more bound waters, which may last only among outer ones. The lowest of those was then taken, by that method and the potential's vibrations, or by DFT's own where those were in doubt. It's used in every method. The model with no outer waters uses the form from which that cluster was begun, which needn't be its own lowest. Except under its clusters, a species is described below as it is with no outer waters.", "outer_waters": "The learned potential searched about 250 arrangements of the outer waters on that form, and B3LYP-D4 relaxed the whole of the likeliest cluster in which the solute keeps its protons and ligands. Its vibrations are from one-sided differences of DFT's forces, less the potential's estimate of their anharmonic error. A solute X has the chemical potential of X(H₂O)₁₂, less that of (H₂O)₁₂ at a twelfth of the liquid's concentration. One minimum so stands for the liquid's many arrangements. Bound waters may come off as it relaxes, which leaves more than 12 outer ones, and those further ones are subtracted at water's own chemical potential. The solute's conformation isn't searched again among the waters, so it may keep an inner hydrogen bond that they would really open. A free ligand, or an ion with only water's ligands, usually has the mean of two or three independent searches. Any CCSD(T) value with outer waters is ωB97M-V's, plus what CCSD(T) changes in the reaction without them, in which each proton is for this counted as H₃O⁺ less H₂O. There is none if a species has another form among the waters.", "free_energies": "All methods share the terms for nuclear motion: a rigid rotor with B3LYP-D4's unscaled harmonic vibrations, from differences of its forces, with Grimme's free-rotor entropy for modes under about 100 cm⁻¹. Small imaginary wavenumbers, which waters' nearly free turns often give, count as real. The terms include the spin's multiplicity and the symmetry number, which for a complex and its clusters is that of its donors on the nearest ideal polyhedron, halved if it's chiral and its ligand isn't. A linear complex has the whole molecule's, if that is larger. Other forms, conformers and orbital degeneracy aren't counted. Solutes are at 1 mol/L, and water is the pure liquid.", "energies": "Final energies are single points by PySCF, in the def2-TZVPD basis with density fitting, in SMD's continuum of water at 25 °C, with SMD18's radii for Br and I and at least 2 Å for each metal. Elements past Kr have def2's scalar-relativistic core potentials, and there is no other relativity, no spin–orbit coupling and no counterpoise correction. The second continuum is C-PCM, with 1.2 times the van der Waals radii (1.32 Å for H, and at least 2.4 Å for metals) and no surface tensions. The values in a vacuum are on the same structures. There most ions with two or more negative charges don't bind their last electrons, which only the basis holds in. Open shells are unrestricted. Several fillings of the centre's open shell were tried where its levels lie close.", "water": "With outer waters, a water molecule's chemical potential is the step from (H₂O)₁₂ to (H₂O)₁₃, by the means of about 16 searches of each. Without them, it's that of one molecule in the continuum, at 55.34 mol/L.", "properties": "Charges, spins and Wiberg's bond orders are of ωB97M-V's orbitals in SMD, in intrinsic atomic orbitals that are built on the free atoms' Hartree–Fock orbitals. The frontier levels are that calculation's too, where the lowest empty one is often a diffuse state, and the dipole is about the centre of mass.", "tests": "Of 464 species that were searched again with twice the starts, 13 came out over 14 kJ/mol lower with outer waters, which is 2.5 powers of ten in a constant, and 13 as much higher. The largest fall was 25 kJ/mol. Of 925 searches of outer waters on ions that had several, 1 ended over 25 kJ/mol above their middle one, or the lower of two. Such a stray is left out, but wouldn't be noticed in a complex with a ligand, which nearly always has only one. In 189 reactions with no outer waters, ωB97M-V/def2-QZVPPD was 2.9 kJ/mol from the main method on average (4.2% of their free energies' mean size). In 189 reactions with no outer waters, ωB97M-V by Psi4 was 0.9 kJ/mol from the main method on average (1.3% of their free energies' mean size).", "runs": "The runs below include those on rival forms, whose warnings needn't apply to the forms that are used."}, "results": [{"model": "with 12 outer waters", "equation": "[Ni(H₂O)₆]²⁺ + NH₃ ⇌ [Ni(NH₃)(H₂O)₅]²⁺ + H₂O", "known_error": "Against 553 binding constants that were measured, or follow from measured constants, ωB97M-V's values with 12 outer waters were 2.5 powers of ten off on average (50% of their mean size), with a mean error of +1.8. The other methods' average misses were: PBE0-D3(BJ) 3.3, r²SCAN-D4 2.9, CCSD(T) 2.5 (on 131). Between like-charged cases that differ only in the ion or the ligand, the 2741 changes were off by 67% of their measured mean size, and 92% of the 1754 of a power of ten or more had the right sign. Within one oxidation state, the 2708 changes were off by 67% of their measured mean size, and 92% of the 1736 of a power of ten or more had the right sign. The check of ωB97M-V, whose marks were 2 powers of ten, 50% and 85%, was missed. For the 270 with a ligand that we class, like this one, as binding by one donor, the mean error was +0.3, with a standard deviation of 1.9. For the 78 with this case's charges, the mean error was +2.4, with a standard deviation of 1.8. For the 43 with this ion, the mean error was +3.4, with a standard deviation of 2.5. For the 23 with this ligand, the mean error was +1.3, with a standard deviation of 1.1.", "scatter": "Independent searches of one solute's outer waters scatter by about 6 kJ/mol, which here is a standard deviation of about 1.3 in the value.", "log₁₀ K of binding": {"ωB97M-V": 5.3, "PBE0-D3(BJ)": 6.1, "r²SCAN-D4": 5.3}, "agreement": "The 3 methods agree in sign, and span 0.8, or 15% of ωB97M-V's value. They share the structures and the model of the water, whose errors aren't in that spread."}, {"model": "with no outer waters", "equation": "[Ni(H₂O)₆]²⁺ + NH₃ ⇌ [Ni(NH₃)(H₂O)₅]²⁺ + H₂O", "known_error": "Against 553 binding constants that were measured, or follow from measured constants, ωB97M-V's values with no outer waters were 9.3 powers of ten off on average (185% of their mean size), with a mean error of +9.3. The other methods' average misses were: PBE0-D3(BJ) 10.0, r²SCAN-D4 10.1, LC-ωPBE-D3(BJ) 10.4, CCSD(T) 9.1 (on 188). Between like-charged cases that differ only in the ion or the ligand, the 2741 changes were off by 121% of their measured mean size, and 93% of the 1754 of a power of ten or more had the right sign. Within one oxidation state, the 2708 changes were off by 120% of their measured mean size, and 93% of the 1736 of a power of ten or more had the right sign. The check of ωB97M-V, whose marks were 2 powers of ten, 50% and 85%, was missed. For the 270 with a ligand that we class, like this one, as binding by one donor, the mean error was +6.9, with a standard deviation of 5.1. For the 78 with this case's charges, the mean error was +4.3, with a standard deviation of 3.5. For the 43 with this ion, the mean error was +9.3, with a standard deviation of 5.4. For the 23 with this ligand, the mean error was +3.0, with a standard deviation of 1.5.", "log₁₀ K of binding": {"ωB97M-V": 6.7, "PBE0-D3(BJ)": 7.5, "r²SCAN-D4": 7.0, "LC-ωPBE-D3(BJ)": 7.9}, "agreement": "The 4 methods agree in sign, and span 1.2, or 18% of ωB97M-V's value. They share the structures and the model of the water, whose errors aren't in that spread.", "in_another_continuum": {"ωB97M-V in C-PCM": 7.4}}], "free_energy's_parts_kJ_per_mol": {"ωB97M-V energy in a vacuum": -47.2, "ωB97M-V SMD solvation": 5.2, "B3LYP-D4 nuclear motion, with spin and symmetry": 3.7, "total with no outer waters": -38.3, "ωB97M-V change to the model with outer waters": 7.9, "total with 12 outer waters": -30.3}, "species": [{"species": "[Ni(H₂O)₆]²⁺", "spin": "triplet", "spins_tried": ["triplet"], "ωB97M-V_⟨S²⟩": 2.003, "coordination_number": 6, "shape": "octahedral", "bonds_to_the_centre": [{"donor": "H₂O", "B3LYP-D4_lengths_Å": [2.083, 2.084, 2.085, 2.086, 2.086, 2.088], "ωB97M-V_bond_orders": [0.17, 0.17, 0.17, 0.17, 0.17, 0.16]}], "ωB97M-V_charges_e": {"Ni": 1.42, "H₂O, on average": 0.1}, "ωB97M-V_spin_on_the_centre": 1.78, "most_positive_proton": {"on": "O", "ωB97M-V_charge_e": 0.436, "B3LYP-D4_bond_length_Å": 0.972}, "ωB97M-V_levels_eV": {"highest filled": -11.33, "lowest empty": 0.349}, "ωB97M-V_dipole_D": 3.65, "ωB97M-V_SMD_solvation_energy_kJ_per_mol": -916.6, "B3LYP-D4_zero_point_energy_kJ_per_mol": 390.5, "B3LYP-D4_symmetric_stretch_of_the_bonds_to_the_centre_cm⁻¹": 361, "symmetry_number": 24, "searched": {"relaxations by the learned potential": 264, "constitutions ranked by DFT": 7, "forms that DFT began to relax": 5}, "its_clusters_with_outer_waters": [{"hydrogen_bonds_given_to_the_outer_waters": 12, "hydrogen_bonds_taken_from_them": 6, "ωB97M-V_charge_on_them_e": 0.51, "B3LYP-D4_bonds_to_the_centre_Å": {"H₂O": [2.1, 2.103, 2.104, 2.112, 2.113, 2.114]}, "ωB97M-V_chemical_potential_less_that_with_no_outer_waters_kJ_per_mol": -19.2}, {"hydrogen_bonds_given_to_the_outer_waters": 12, "hydrogen_bonds_taken_from_them": 5, "ωB97M-V_charge_on_them_e": 0.55, "B3LYP-D4_bonds_to_the_centre_Å": {"H₂O": [2.098, 2.099, 2.101, 2.102, 2.119, 2.124]}, "ωB97M-V_chemical_potential_less_that_with_no_outer_waters_kJ_per_mol": -19.9}, {"hydrogen_bonds_given_to_the_outer_waters": 12, "hydrogen_bonds_taken_from_them": 5, "ωB97M-V_charge_on_them_e": 0.56, "B3LYP-D4_bonds_to_the_centre_Å": {"H₂O": [2.079, 2.094, 2.108, 2.108, 2.121, 2.14]}, "ωB97M-V_chemical_potential_less_that_with_no_outer_waters_kJ_per_mol": -19.3}]}, {"species": "NH₃", "spin": "singlet", "most_positive_proton": {"on": "N", "ωB97M-V_charge_e": 0.304, "B3LYP-D4_bond_length_Å": 1.023}, "ωB97M-V_most_negative_donor's_charge_e": -0.91, "ωB97M-V_levels_eV": {"highest filled": -10.225, "lowest empty": 1.528}, "ωB97M-V_dipole_D": 2.06, "ωB97M-V_SMD_solvation_energy_kJ_per_mol": -13.8, "B3LYP-D4_zero_point_energy_kJ_per_mol": 88.7, "symmetry_number": 3, "searched": {"relaxations by the learned potential": 88, "constitutions ranked by DFT": 1, "forms that DFT began to relax": 1}, "its_clusters_with_outer_waters": [{"hydrogen_bonds_given_to_the_outer_waters": 0, "hydrogen_bonds_taken_from_them": 1, "ωB97M-V_charge_on_them_e": -0.11, "ωB97M-V_chemical_potential_less_that_with_no_outer_waters_kJ_per_mol": 13.4}, {"hydrogen_bonds_given_to_the_outer_waters": 0, "hydrogen_bonds_taken_from_them": 1, "ωB97M-V_charge_on_them_e": -0.12, "ωB97M-V_chemical_potential_less_that_with_no_outer_waters_kJ_per_mol": 7.4}, {"hydrogen_bonds_given_to_the_outer_waters": 1, "hydrogen_bonds_taken_from_them": 1, "ωB97M-V_charge_on_them_e": -0.1, "ωB97M-V_chemical_potential_less_that_with_no_outer_waters_kJ_per_mol": 12.0}]}, {"species": "[Ni(NH₃)(H₂O)₅]²⁺", "spin": "triplet", "spins_tried": ["triplet"], "ωB97M-V_⟨S²⟩": 2.003, "coordination_number": 6, "shape": "octahedral", "opposite_each_other": ["H₂O and H₂O", "H₂O and H₂O", "H₂O and NH₃"], "bonds_to_the_centre": [{"donor": "NH₃", "B3LYP-D4_lengths_Å": [2.062], "ωB97M-V_bond_orders": [0.25]}, {"donor": "H₂O", "B3LYP-D4_lengths_Å": [2.104, 2.104, 2.107, 2.109, 2.109], "ωB97M-V_bond_orders": [0.16, 0.16, 0.16, 0.15, 0.15]}], "ωB97M-V_charges_e": {"Ni": 1.39, "NH₃": 0.15, "H₂O, on average": 0.09}, "ωB97M-V_spin_on_the_centre": 1.77, "most_positive_proton": {"on": "O", "ωB97M-V_charge_e": 0.434, "B3LYP-D4_bond_length_Å": 0.971}, "ωB97M-V_levels_eV": {"highest filled": -10.551, "lowest empty": 0.406}, "ωB97M-V_dipole_D": 5.59, "ωB97M-V_SMD_solvation_energy_kJ_per_mol": -894.4, "B3LYP-D4_zero_point_energy_kJ_per_mol": 424.2, "symmetry_number": 4, "searched": {"relaxations by the learned potential": 264, "constitutions ranked by DFT": 8, "forms that DFT began to relax": 6}, "B3LYP-D4_harmonic_wavenumbers_cm⁻¹": "12 32 78 99 112 114 116 122 133 139 157 159 167 172 178 263 267 330 335 346 398 422 450 457 462 474 566 573 589 604 606 616 630 1216 1573 1580 1584 1585 1586 1589 1591 3451 3562 3562 3748 3749 3750 3750 3752 3822 3823 3823 3824 3827", "B3LYP-D4_atoms_Å": "Ni 0.000 0.000 0.000; N 1.086 -1.420 -1.027; H 1.279 -1.142 -1.993; H 1.992 -1.602 -0.586; H 0.597 -2.319 -1.071; O 1.747 0.891 0.763; O -0.106 -1.181 1.744; O -1.066 1.454 1.095; O -0.043 1.364 -1.606; O -1.826 -0.840 -0.621; H -1.838 -1.199 -1.523; H -1.656 1.085 1.773; H -0.411 0.995 -2.426; H 2.504 0.927 0.155; H 0.761 -1.356 2.146; H -2.568 -0.214 -0.586; H -1.622 2.040 0.557; H 0.834 1.703 -1.851; H 1.603 1.808 1.048; H -0.501 -2.056 1.600", "its_clusters_with_outer_waters": [{"hydrogen_bonds_given_to_the_outer_waters": 9, "hydrogen_bonds_taken_from_them": 3, "ωB97M-V_charge_on_them_e": 0.49, "B3LYP-D4_bonds_to_the_centre_Å": {"NH₃": [2.078], "H₂O": [2.074, 2.121, 2.13, 2.132, 2.135]}, "ωB97M-V_chemical_potential_less_that_with_no_outer_waters_kJ_per_mol": -9.6}], "the_first_cluster's_B3LYP-D4_atoms_Å": "Ni 0.000 0.000 0.000; N 0.938 -1.186 -1.425; H 1.704 -0.680 -1.876; H 1.336 -2.042 -1.035; H 0.295 -1.471 -2.166; O 1.813 0.858 0.527; O 0.295 -1.411 1.575; O -0.938 1.224 1.457; O -0.467 1.416 -1.524; O -1.864 -0.950 -0.398; H -2.213 -0.626 -1.261; H -1.812 0.824 1.682; H -1.007 0.971 -2.219; H 2.468 0.942 -0.210; H 1.077 -1.134 2.080; H -2.525 -0.719 0.305; H -1.151 2.106 1.081; H 0.295 1.862 -1.974; H 1.783 1.751 0.958; H 0.509 -2.326 1.229; O -1.448 -3.553 -1.106; H -2.211 -4.122 -0.926; H -1.691 -2.658 -0.759; O -1.776 -1.957 3.376; H -1.014 -1.805 2.771; H -1.974 -2.902 3.298; O 1.870 3.326 1.648; H 1.206 3.439 2.345; H 1.577 3.920 0.917; O -3.208 -0.242 1.808; H -2.889 -0.903 2.468; H -4.134 0.001 2.042; O 1.585 2.908 -2.496; H 1.427 3.668 -1.881; H 1.538 3.271 -3.393; O 3.553 1.273 -1.531; H 3.719 0.536 -2.139; H 2.929 1.871 -2.009; O -1.355 -2.631 -3.729; H -0.461 -2.749 -4.083; H -1.346 -3.066 -2.843; O 0.948 4.716 -0.548; H 0.978 5.681 -0.638; H -0.001 4.476 -0.410; O -2.140 -0.137 -2.991; H -1.843 -1.006 -3.370; H -2.913 0.140 -3.504; O 0.737 -3.820 0.522; H -0.059 -3.878 -0.062; H 0.659 -4.557 1.147; O -1.439 3.501 -0.101; H -2.336 3.824 -0.276; H -1.264 2.790 -0.765; O -5.792 0.444 2.472; H -6.439 0.253 1.774; H -5.899 1.393 2.648"}], "run_times": ["a search by a learned potential (OrbMol-v2, with a cheap continuum), with single points by B3LYP-D4 in C-PCM water in PySCF, 4 runs (3 to 20 atoms): 18 to 136 s each on 8 vCPUs (AMD EPYC, Intel Xeon).", "relaxation of the likeliest forms by B3LYP-D4 in C-PCM water, in PySCF, 2 runs (19 to 20 atoms): 481 to 724 s each on 8 vCPUs (AMD EPYC).", "a search by a learned potential (OrbMol-v2, with a cheap continuum), with single points and forces by B3LYP-D4 in C-PCM water in PySCF, 2 runs (19 to 20 atoms): 171 to 189 s each on 8 vCPUs (AMD EPYC).", "relaxation of the likeliest forms by B3LYP-D4 in C-PCM water, in PySCF, 2 runs (3 to 4 atoms): 17 to 23 s each on 4 vCPUs (AMD EPYC).", "vibrations by B3LYP-D4 in C-PCM water, in PySCF, 2 runs (3 to 4 atoms): 5 to 7 s each on 4 vCPUs (AMD EPYC).", "def2-TZVPD single points in PySCF, in four functionals in SMD water, and in ωB97M-V also in C-PCM and a vacuum, 10 runs (3 to 20 atoms): 11 to 593 s each on 4 vCPUs (AMD EPYC, Intel Xeon).", "vibrations by B3LYP-D4 in C-PCM water, in PySCF, 2 runs (19 to 20 atoms): 258 to 303 s each on 16 vCPUs (AMD EPYC).", "a search of outer waters by a learned potential (OrbMol-v2, with a cheap continuum), 7 runs (40 to 56 atoms): 514 to 1,250 s each on 32 vCPUs (AMD EPYC, Intel Xeon).", "relaxation with outer waters by B3LYP-D4 in C-PCM water, in PySCF, 7 runs (40 to 56 atoms): 252 to 1,260 s each on 16 vCPUs (AMD EPYC, Intel Xeon).", "vibrations with outer waters by B3LYP-D4 in C-PCM water, in PySCF, 15 runs (40 to 56 atoms): 763 to 2,470 s each on 32 vCPUs (AMD EPYC, Intel Xeon).", "def2-TZVPD single points in PySCF, in three functionals in SMD water, 4 runs (55 to 56 atoms): 1,381 to 1,495 s each on 16 vCPUs (AMD EPYC, Intel Xeon).", "def2-TZVPD single points in PySCF, in three functionals in SMD water, 3 runs (40 atoms): 663 to 699 s each on 8 vCPUs (AMD EPYC)."]}